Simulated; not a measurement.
{"formula": "Mg5TiIn2", "space_group": "Amm2", "property": "relaxed structure and formation energy", "method": {"name": "r²SCAN", "program": "dft", "known_error": "On alloys and other crystals with few anions or none in our tests, it missed measured formation enthalpies by 0.05 eV per atom and volumes by 1.5% on average. Its competing phases and elements may have used any of our builds. Put on one zero, their energies agreed within 0.13 meV per atom in nine of ten, but about one magnetic run in fifty ended in another state."}, "notes": ["A learned potential took the relaxation's first steps, and DFT finished it. No distortion of lower symmetry was looked for, except any that an order of spins or orbitals brings, so the crystal may be unstable against one.", "The hull is built from a list of measured and predicted phases of these elements, in the same method. Most of those were relaxed by a learned potential and then loosely by DFT, which in a few left the potential's cell as it was.", "In our tests the cohesive energies of 22 transition metals missed by 0.4 eV per atom on average, and a compound carries its elements' errors in proportion.", "The states at the Fermi level are averaged over about 0.1 eV.", "A label such as Mg1 counts that element's sites, in the structure's order.", "The formation energy is relative to hcp Mg, ω-Ti (lower in r²SCAN than its usual form) and tetragonal In.", "Our list of phases has no other structure of this formula, so none was compared.", "r²SCAN can give a metal moments that are too large, or that the real one lacks, and can choose the wrong order."], "caution": "Some of these results are doubtful; see the notes after them.", "structure": {"cell": {"a": 4.945, "b": 6.212, "c": 11.045}, "sites": [["Mg", "2a", 0, 0, 0], ["Mg", "4d", 0, 0.2451, 0.2525], ["Mg", "4e", 0.5, 0.2481, 0.0903], ["Ti", "2b", 0.5, 0, 0.3416], ["In", "2a", 0, 0, 0.4992], ["In", "2b", 0.5, 0, 0.8374]], "relaxed_in": "r²SCAN", "before_relaxation": {"source": "a calculated one from the Open Quantum Materials Database", "space_group": "Amm2", "cell": {"a": 4.996, "b": 6.155, "c": 11.037}, "sites": [["Mg", "2a", 0, 0, 0], ["Mg", "4d", 0, 0.2424, 0.2497], ["Mg", "4e", 0.5, 0.2471, 0.0909], ["Ti", "2b", 0.5, 0, 0.3423], ["In", "2a", 0, 0, 0.4944], ["In", "2b", 0.5, 0, 0.8376]]}}, "values": {"formation_energy_eV_per_atom": -0.088, "energy_above_hull_meV_per_atom": 38, "cohesive_energy_eV_per_atom": 2.34, "band_gap_eV": 0.0, "states_at_fermi_level_per_eV_per_atom": 0.36, "unenhanced_sommerfeld_coefficient_mJ_per_K2_per_mol_of_atoms": 0.84, "density_g_per_cm3": 3.91, "volume_Å3_per_atom": 21.21, "magnetic_order": "antiferromagnetic", "kind_of_order_is_decided_in_this_method": true, "net_moment_μB_per_formula_unit": 0.0, "dimensions_of_bonding": 3, "is_polar": true, "nearest_neighbours_Å": {"Ti–In": 3.02, "Mg–Mg": 3.05, "Mg–In": 3.06}, "neighbours": {"Mg1": "4 In (2 at 3.06 and 2 at 3.11 Å) and 8 Mg (4 at 3.08, 2 at 3.16 and 2 at 3.18 Å) [anticuboctahedron]", "Mg2": "6 Mg at 3.05 to 3.18 Å, 2 Ti at 3.07 Å and 4 In (2 at 3.08, 1 at 3.12 and 1 at 3.21 Å) [anticuboctahedron]", "Mg3": "6 Mg (2 at 3.05, 3 at 3.08 and 1 at 3.13 Å), 4 In (2 at 3.09, 1 at 3.15 and 1 at 3.19 Å) and 2 Ti at 3.16 and 3.17 Å [anticuboctahedron]", "Ti": "4 In (2 at 3.02 and 2 at 3.11 Å) and 8 Mg (4 at 3.07, 2 at 3.16 and 2 at 3.17 Å) [anticuboctahedron]", "In1": "2 Ti at 3.02 Å and 10 Mg at 3.09 to 3.21 Å [anticuboctahedron]", "In2": "10 Mg at 3.06 to 3.19 Å and 2 Ti at 3.11 Å [anticuboctahedron]"}, "lowest_mixture_of_other_formulas": [{"formula": "Mg3In", "space_group": "Pm-3m", "share_of_atoms": 0.75, "formation_energy_eV_per_atom": -0.111, "structure_is_from": "the Materials Project"}, {"formula": "Ti2In", "space_group": "I4/mmm", "share_of_atoms": 0.188, "formation_energy_eV_per_atom": -0.227, "structure_is_from": "OQMD"}, {"formula": "Mg", "share_of_atoms": 0.062}], "energy_above_that_mixture_meV_per_atom": 38}, "notes_on_the_results": {"notes": ["In its magnetic order, a distortion strains the crystal by up to 0.8% and shifts atoms by up to 0.03 Å, which is averaged out in the structure that is given."]}, "run_times": {"relaxation_and_ground_state": ["The learned potential PET-MAD, first guess at the structure, which DFT may not use (8 atoms): 17 s on 4 vCPUs (AMD EPYC).", "r²SCAN single point, 5 runs (8 atoms): from 12 s (280 k-points, light settings) to 32 s (256 k-points, spin-polarised, light settings) on 4 vCPUs (Intel Xeon), summing to 1.9 min.", "r²SCAN single point, 8 runs (spin-polarised): from 8 s to 29 s (both of those: 16 atoms, 128 k-points, light settings) on 16 vCPUs, summing to 2.3 min.", "r²SCAN relaxation, 2 runs (spin-polarised): 12 s (8 atoms, 252 k-points, 5 steps) and 56 s (16 atoms, 126 k-points, 4 steps) on 16 vCPUs.", "r²SCAN single point with band energies (16 atoms, 288 k-points, bands at 212 k-points, spin-polarised): 52 s on 16 vCPUs (AMD EPYC).", "Together these used 77 vCPU-minutes."]}}